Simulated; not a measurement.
{"formula": "LiBaGaAs2", "space_group": "C2/m", "property": "relaxed structure and formation energy", "method": {"name": "r²SCAN", "program": "dft", "known_error": "On compounds other than oxides and halides in our tests, it missed measured formation enthalpies by 0.06 eV per atom and volumes by 1.6% on average. Its competing phases and elements may have used any of our builds. Put on one zero, their energies agreed within 0.13 meV per atom in nine of ten, but about one magnetic run in fifty ended in another state."}, "notes": ["A learned potential took the relaxation's first steps, and DFT finished it. No distortion of lower symmetry was looked for, except any that an order of spins or orbitals brings, so the crystal may be unstable against one.", "The hull is built from a list of measured and predicted phases of these elements, in the same method. Most of those were relaxed by a learned potential and then loosely by DFT, which in a few left the potential's cell as it was.", "A label such as As1 counts that element's sites, in the structure's order.", "Our list of phases has no other structure of this formula, so none was compared."], "caution": "Some of these results are doubtful; see the notes after them.", "values": {"formation_energy_eV_per_atom": -0.948, "energy_above_hull_meV_per_atom": 0, "cohesive_energy_eV_per_atom": 3.39, "band_gap_eV": 0.61, "gap_is_direct": true, "least_direct_gap_eV": 0.61, "density_g_per_cm3": 5.0, "volume_Å3_per_atom": 24.17, "magnetic_order": "none", "dimensions_of_bonding": 3, "is_polar": false, "nearest_neighbours_Å": {"Ga–As": 2.47, "Li–As": 2.51, "Ba–As": 3.23}, "neighbours": {"Li": "4 As (2 at 2.51, 1 at 2.59 and 1 at 2.61 Å) and 2 Ga at 2.90 Å [LiAs₄ tetrahedron, angles 103 to 115°]", "Ba": "7 As at 3.23 to 3.82 Å, 3 Li (1 at 3.64 and 2 at 3.80 Å) and 2 Ga at 3.83 Å [1 more As at 4.49 Å]", "Ga": "4 As (1 at 2.47, 1 at 2.52 and 2 at 2.59 Å) and 2 Li at 2.90 Å [GaAs₄ tetrahedron, angles 97 to 115°]", "As1": "2 Ga at 2.59 Å, 1 Li at 2.61 Å and 5 Ba (2 at 3.41, 1 at 3.44 and 2 at 3.82 Å)", "As2": "2 Ga at 2.47 and 2.52 Å, 3 Li (2 at 2.51 and 1 at 2.59 Å) and 2 Ba at 3.23 Å"}, "shortest_distances_of_other_pairs_Å": {"Li–Li": 3.18, "Ga–Ga": 3.32}, "lowest_mixture_of_other_formulas": [{"formula": "Ba7Ga4As9", "space_group": "Pmmn", "share_of_atoms": 0.533, "formation_energy_eV_per_atom": -1.11, "structure_is_from": "the Materials Project"}, {"formula": "Li3GaAs2", "space_group": "I-42d", "share_of_atoms": 0.4, "formation_energy_eV_per_atom": -0.729, "structure_is_from": "our own calculations"}, {"formula": "BaGa2As2", "space_group": "P2_1/c", "share_of_atoms": 0.067, "formation_energy_eV_per_atom": -0.81, "structure_is_from": "the Materials Project"}], "energy_above_that_mixture_meV_per_atom": -10}, "structure": {"cell": {"a": 13.263, "b": 4.212, "c": 10.232, "beta": 122.23}, "sites": [["Li", "4i", 0.1437, 0, 0.4295], ["Ba", "4i", 0.3175, 0, 0.8499], ["Ga", "4i", 0.4663, 0, 0.3188], ["As", "4i", 0.0541, 0, 0.8406], ["As", "4i", 0.3378, 0, 0.4258]], "relaxed_in": "r²SCAN", "before_relaxation": {"source": "a calculated one from the Alexandria database", "space_group": "C2/m", "cell": {"a": 13.351, "b": 4.269, "c": 10.292, "beta": 122.06}, "sites": [["Li", "4i", 0.1422, 0, 0.4281], ["Ba", "4i", 0.3151, 0, 0.8478], ["Ga", "4i", 0.4656, 0, 0.3168], ["As", "4i", 0.0538, 0, 0.8434], ["As", "4i", 0.3372, 0, 0.4267]]}}, "notes_on_the_results": {"notes": ["With a gap as narrow as this crystal's, r²SCAN can put the wrong valley lowest, as it does in Ge.", "Through its 4 As, Li shares edges with 2 Li, 3 Ba and 2 Ga, and corners with 2 Li (Li–As–Li 114°), 5 Ba and 4 Ga. Through its 7 As, Ba shares faces with 3 Ba, edges with 3 Li, 4 Ba and 4 Ga, and corners with 5 Li, 4 Ba and 6 Ga. Through its 4 As, Ga shares edges with 2 Li, 4 Ba and 1 Ga, and corners with 4 Li, 6 Ba and 2 Ga (Ga–As–Ga 109°).", "The formation energy is relative to bcc Li, bcc Ba, α-Ga and black As (not its usual form).", "The relaxed crystal is itself among the listed phases, one from Alexandria.", "No moments survive from a start with parallel spins.", "The band gap is direct, at Γ. The conduction bands are as low at the zone-boundary point k = (1, 0, 0), to within 0.01 eV. Here k is in the reciprocal axes of the conventional cell.", "At its size, the gap in r²SCAN is typically 20 to 40% too narrow, by our tests, and can be under half the real one."]}, "run_times": {"relaxation_and_ground_state": ["The learned potential PET-MAD, first guess at the structure, which DFT may not use (10 atoms): 13 s on 4 vCPUs (AMD EPYC).", "r²SCAN single point, 2 runs (10 atoms): 19 s (48 k-points, spin-polarised) and 23 s (180 k-points) on 4 vCPUs (Intel Xeon).", "r²SCAN relaxation (10 atoms, 108 k-points, 5 steps): 12 s on 16 vCPUs (Intel Xeon).", "r²SCAN single point with band energies (10 atoms, 108 k-points, bands at 157 k-points): 12 s on 16 vCPUs (AMD EPYC).", "r²SCAN single point with band energies (10 atoms, 108 k-points, bands at 10 k-points): 16 s on 4 vCPUs (Intel Xeon).", "Together these used 11 vCPU-minutes."]}}